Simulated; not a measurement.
{"formula": "Y2PtZn16", "space_group": "R3m", "property": "optical response and colour of a metal", "method": {"name": "r²SCAN", "program": "dft", "known_error": "In our tests on 21 metals, its reflectance near 633 nm missed the measured one by 4 percentage points in the median, but by 19 to 28 in copper, TiN and AuAl₂, and in an earlier test by 38 in VN."}, "notes": ["The spectrum is that of independent particles, without local fields or spin–orbit coupling. The free electrons' damping isn't calculated, but taken as 0.1 eV. The transitions between bands are smeared by 0.1 eV, and their lifetimes, which would smooth peaks and dips, are left out.", "A reflectance is a flat surface's at normal incidence, and the colour is that of its mirror reflection in daylight. They and ε are means over polarisations. The film is free-standing and has that mean ε, and the sunlight is AM1.5G. The sphere is far smaller than the wavelength, and a value for a range is a mean over photon energy. The dip is the lowest clear local minimum from 390 to 750 nm, and its place is only rough.", "The lowest plasmon is taken as the first energy at which ε₁ rises through zero with an ε₂ under 2, or under 5 if that zero is sharp. The strongest peak of energy loss can lie far higher. Over 8 eV ε₁ often grazes zero, so the plasmon can be many eV wide, and another zero could have counted. Its energy hasn't been tested against measurement."], "values": {"unscreened_plasma_energy_of_free_electrons_eV": 3.54, "least_unscreened_plasma_energy_over_polarisations_eV": 3.36, "polarisation_of_plasmon_and_onset": "along c", "lowest_plasmon_eV": 13.27, "interband_onset_eV": null, "reflectance_percent": {"450 nm": 58, "550 nm": 55, "633 nm": 57, "650 nm": 59}, "permittivity_at_633_nm": {"ε1": -4.3, "ε2": 19}, "dip_in_reflectance": {"wavelength_nm": 570, "reflectance_percent": 54}, "interband_ε2": {"0.5 eV": 140, "0.75 eV": 69, "1 eV": 45, "1.25 eV": 32, "1.5 eV": 26, "2 eV": 18, "3 eV": 18, "5 eV": 6.7}, "plasmonic_quality_−ε1/ε2_at_633_nm": 0.23, "colour_CIELAB": {"L*": 79, "a*": 2, "b*": -3, "C*": 3}, "sunlight_absorbed_by_an_opaque_piece_percent": 34, "daylight_through_a_10_nm_film_percent": 22, "width_of_hyperbolic_range_eV": 0.0, "absorption_of_a_small_sphere_in_water_um2_per_um3": {"400 to 700 nm": 13, "700 to 1350 nm": 4.4}, "mean_interband_ε2_from_800_to_2500_nm": 54}, "structure": {"cell": {"a": 8.851, "c": 12.999}, "sites": [["Y", "3a", 0, 0, 0], ["Y", "3a", 0, 0, 0.3284], ["Pt", "3a", 0, 0, 0.5619], ["Zn", "3a", 0, 0, 0.7639], ["Zn", "9b", 0.1639, 0.8361, 0.1486], ["Zn", "9b", 0.1656, 0.8344, 0.4947], ["Zn", "9b", 0.1714, 0.8286, 0.8432], ["Zn", "18c", 0.0419, 0.3748, 0.3276]], "relaxed_in": "r²SCAN", "starting_structure": "a calculated one from the Alexandria database"}, "ground_state": {"method": "r²SCAN", "program": "dft", "energy_above_hull_meV_per_atom": 6, "magnetic_order": "none"}, "notes_on_the_results": {"notes": ["The free electrons' plasma energy is 3.54 eV (3.4 across c and 3.9 along c). The plasmon is given for light polarised along c, where the crystal conducts best. With the transitions between bands, the lowest plasmon lies at 13.27 eV, where that polarisation's ε₁ rises through zero and ε₂, with the free electrons' part, is 0.83.", "For light polarised along c, the ε₂ of the transitions between bands is already over 1 at 0.3 eV, the lowest energy that is looked at, so no onset is given. A clear window, in which it stays under 1 just above the plasmon, is looked for only where the plasmon lies under 5 eV.", "At 633 nm, depending on the polarisation, it reflects 55% across c and 62% along c, a contrast of 7 points.", "The absorption of a small sphere of it in water has no strong, clear peak between 0.5 and 5 eV, but rises to 68 μm² per μm³ by 5 eV. The sphere's plasmon needs ε₁ near −3.5 and a small ε₂.", "From 2.12 eV to 2.27 eV, ε₁ is negative for one polarisation and positive for another. But to count as hyperbolic it has to be larger in size than ε₂ in both, and no such range is 0.05 eV wide. Within that stretch it comes nearest at 2.20 eV, where ε is 0.59 + 21i across c and −2.5 + 19i along c."]}, "run_times": {"this_property": ["r²SCAN single point with independent-particle optics (19 atoms, 200 k-points, 221 bands, k·p interpolation between the k-points): 5.1 min on 4 vCPUs (Intel Xeon)."]}}